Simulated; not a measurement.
{"formula": "Li2Cu2NpS4", "space_group": "C2/m", "property": "magnetic ordering temperature, exchange couplings and magnons", "method": {"name": "r²SCAN linear response, with a classical Monte Carlo", "program": "The DFT code and UppASD 6.0.2", "known_error": "Our tests had too few crystals with such spins to give its error."}, "notes": ["These values belong to the calculated collinear order, which may well not be the real one, and another order would have others.", "The spins are turned slightly, with all the electrons free to relax, and the energy is mapped on E = −Σ J e·e over pairs of unit vectors, so a positive J favours parallel spins.", "The response is on a k-mesh of 100 points, with 192 empty bands and a smearing of 0.05 eV.", "The Curie–Weiss temperature is much rougher than an ordering temperature, and can have the wrong sign where couplings compete.", "With the same couplings, quantum spins S would have mean-field and Curie–Weiss temperatures (S + 1)/S times as large as these classical ones.", "The remaining notes are on the crystal's structure and ground state.", "A partly filled 5f shell has several states in r²SCAN, and a calculation can end in one that is up to 0.1 eV per atom above the lowest, with another gap and another ranking of the magnetic orders.", "The ground state's moments on neptunium are the spins alone, without the orbital moments that spin–orbit coupling brings. The real moments on neptunium, and their order, may be quite different, or they may vanish.", "r²SCAN puts the filled 5f levels of neptunium too high and the empty ones too low, so the real gap may be much wider than r²SCAN's.", "r²SCAN can choose the wrong magnetic order, or give one to a crystal that really has none."], "caution": "Some of these results are doubtful; see the notes after them.", "structure": {"cell": {"a": 13.848, "b": 3.778, "c": 7.495, "beta": 121.1}, "sites": [["Li", "4i", 0.1436, 0, 0.7265], ["Cu", "4i", 0.3235, 0, 0.6166], ["Np", "2a", 0, 0, 0], ["S", "4i", 0.2261, 0, 0.2509], ["S", "4i", 0.4856, 0, 0.2454]], "relaxed_in": "r²SCAN", "starting_structure": "a calculated one from the Alexandria database"}, "values": {"neel_temperature_K": null}, "ground_state": {"method": "r²SCAN", "program": "dft", "energy_above_hull_meV_per_atom": 6, "magnetic_order": "antiferromagnetic"}, "notes_on_the_results": {"notes": ["Because of the f moments of Np, none of the figures below is given as a value.", "In this calculation it is an insulator. Its spins are Np 2.98 μB, with what they induce around them. Spin–orbit coupling is left out, and the functional describes the f moments of Np badly, so what follows may be far from the truth.", "The chief couplings in meV, each with the first atom's number of such neighbours and how their spins lie: Np–Np +1.13 (2 at 3.78 Å, opposed), −0.12 (4 at 7.18 Å, half opposed), +0.15 (4 at 7.35 Å, half opposed), −0.27 (2 at 7.49 Å, opposed), −0.19 (2 at 7.56 Å, parallel), +0.09 (4 at 8.39 Å, parallel).", "All of one atom's couplings add up to: Np −1.73 meV. In such a sum each counts as positive where it favours this order. The model fades them out between 7 and 14 Å, and each sum is of the faded ones, though the chief couplings are given whole. Pairs that the crystal's symmetry relates have different couplings in this order, which no Heisenberg model on a rigid lattice would give. The couplings are therefore averaged, and then add up to: Np −1.77 meV. In the model, parallel spins lie 1.8 meV per spin below this order, with the structure held.", "Cooled in UppASD, the model ends in another collinear order, 2.5 meV per spin below this order. In that state the Np–Np pairs at 3.78 Å that are opposed in this order have a mean cosine of +1.00, and the Np–Np pairs at 8.39 Å that are parallel in this order have a mean cosine of −1.00. That is for the averaged couplings. With those that were calculated, a small turn lowers this order's energy markedly, so a canted state or another order may lie lower.", "In a classical Monte Carlo (UppASD) the cooled state orders at 8.1 K, against 13 K in mean field. That state isn't the collinear order that was calculated. Couplings from small turns may not hold so far from the calculated order, so they suggest only that turning some spins would lower it. The Curie–Weiss temperature is +7.4 K for these classical spins.", "In our tests this response put near neighbours' couplings up to about 4 meV too far in favour of the order that it started from. With couplings as weak as these, that can decide whether the order is stable, and raise its temperature and its magnons' energies and speeds."]}, "run_times": {"this_property": ["r²SCAN single point (18 atoms, 48 k-points, spin-polarised, light settings): 91 s on 16 vCPUs (Intel Xeon).", "r²SCAN single point with exchange couplings (18 atoms, 100 k-points, spin-polarised): 17 min on 16 vCPUs (Intel Xeon).", "UppASD, classical Heisenberg Monte Carlo temperature scan with the model's ground state (2 spins and 64 couplings per cell, supercells of some thousands of spins): 30 s on 16 vCPUs (Intel Xeon).", "Together these used 5.0 vCPU-hours."]}}